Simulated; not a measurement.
{"material": "amorphous Ga₆₁Si₂₄In₈Zn₇ oxide", "family": "amorphous oxide semiconductors", "design": {"base": "Ga", "second": "Zn", "second_percent": 7, "third": "In", "third_percent": 8, "fourth": "Si", "fourth_percent": 24}, "nominal_atomic_percent": {"Ga": 23.6, "In": 3.09, "O": 61.32, "Si": 9.28, "Zn": 2.71}, "method": "One cell of this glass, which learned potentials quenched from the melt and DFT then relaxed. One cell's values scatter about the glass's. Springs kept the hot anions from pairing. So fast a quench leaves more disorder than a real glass has, and the composition may really crystallise or unmix. VASP then calculated the cells in r²SCAN+rVV10 at one k-point, without spin. A cell counts as relaxed if no force is over 0.15 eV/Å. A learned potential proposes how the ions follow a strain or a field, and directions in which it slides are pinned. That can leave one cell's modulus a fifth too high. The moduli are Voigt's averages, an upper bound. Neighbours are counted within 1.32 times the cation's usual distance to its three nearest anions, and their means are over the cations. The mean bond length averages each kind of bond's median. The formation energy is from the elements' crystals and molecules, whose runs had their own cutoff and k-meshes, with no correction. The electrons' responses are plain r²SCAN's. The spectrum is of independent electrons on a finer mesh, with the empty bands raised by HSE06's shift. Tauc's line is fitted where α is 30,000 to 200,000 per cm, and no gap is given where it ends well below the cells' lowest transitions. The index is at 633 nm, from ε∞ in a finite field, with that spectrum's dispersion.", "check_against_measurements": {"summary": "Against measurements on dense films and bulk glasses of oxides and oxynitrides, this method's mean error, and its root-mean-square error in a change, were: density 1% low and 5% (45 cases); Young's modulus 18% low and 21% (29 cases); index 1% high and 3% (34 cases); dielectric constant κ 3% low and 37% (76 cases); Tauc gap 13% low and 23% (31 cases, and 1 with no value). Over amorphous materials of all sorts, they were 1% high and 2% for 50 bond lengths, and 1% high and 13% for 53 coordination numbers. No formation energy or thermal conductivity was compared.", "properties": {"density": {"bar": "met", "least_change_taken_as_resolved": "12%"}, "Young's modulus": {"bar": "missed, with an error in a change of 21% (23% among films), against a bar of 11% and 64% for predicting no change", "least_change_taken_as_resolved": "26%"}, "refractive index": {"bar": "missed, with an error in a change of 4.1% among films, against a bar of 3.5% and 19% for predicting no change", "least_change_taken_as_resolved": "7%"}, "dielectric constant κ": {"bar": "missed, with an error in a change of 37% (45% among films), against a bar of 15% and 90% for predicting no change", "least_change_taken_as_resolved": "57%"}, "mean bond length": {"bar": "missed, with an error in a change of 2.7% among films, against a bar of 2% and 22% for predicting no change", "least_change_taken_as_resolved": "4%"}, "mean coordination number": {"bar": "missed, with an error in a change of 13% (15% among films), against a bar of 10% and 69% for predicting no change", "least_change_taken_as_resolved": "17%"}}}, "atoms_in_the_cell": {"Ga": 23, "In": 3, "O": 60, "Si": 9, "Zn": 3}, "density_g_per_cm3": 4.506, "youngs_modulus_gpa": 103.29, "mean_coordination": 4.5, "mean_bond_length_angstrom": 1.875, "formation_energy_ev_per_atom": -2.22, "static_dielectric_constant": 9.193, "refractive_index": 1.771, "tauc_gap_ev": 3.874, "bulk_modulus_gpa": 88.19, "shear_modulus_gpa": 39.581, "electronic_dielectric_constant": 3.065, "hse06_gap_between_levels_at_gamma_ev": 3.796, "failures": [], "structure_from_the_learned_potential": {"cubic_cell_side_angstrom": 10.753, "positions_angstrom": {"Ga": [[9.163, 4.217, 4.144], [9.381, 4.899, 6.99], [10.37, 3.655, 1.376], [1.8, 2.658, 4.558], [8.554, 9.44, 3.259], [5.392, 10.523, 3.745], [1.945, 5.778, 0.517], [9.715, 2.342, 6.373], [4.304, 2.561, 2.7], [1.704, 1.572, 0.845], [10.201, 1.423, 3.614], [7.177, 1.714, 2.741], [5.557, 5.529, 10.351], [3.865, 10.099, 1.196], [9.131, 6.444, 2.183], [9.943, 7.438, 5.072], [1.269, 10.203, 2.961], [3.756, 3.448, 10.274], [5.466, 8.304, 9.579], [8.41, 9.332, 9.528], [6.021, 7.712, 2.101], [3.972, 6.325, 7.701], [6.229, 2.791, 5.702]], "In": [[9.594, 9.935, 6.457], [3.773, 5.559, 4.716], [10.641, 3.276, 9.269]], "O": [[2.458, 2.312, 6.28], [0.009, 3.646, 7.257], [6.696, 1.313, 9.19], [10.129, 4.896, 2.663], [3.587, 5.295, 10.577], [2.869, 3.082, 8.729], [0.095, 8.274, 6.415], [5.738, 3.765, 2.276], [0.497, 2.165, 2.114], [1.429, 0.78, 4.302], [3.059, 9.579, 6.344], [7.908, 7.916, 2.375], [1.434, 7.397, 10.633], [3.282, 4.87, 6.769], [4.96, 2.904, 7.006], [9.579, 6.49, 0.432], [7.211, 10.648, 3.152], [6.785, 9.742, 10.392], [0.39, 0.284, 7.559], [9.966, 10.12, 9.917], [8.949, 1.963, 8.076], [4.106, 0.7, 2.753], [8.729, 2.555, 3.122], [10.565, 7.369, 3.293], [4.316, 7.315, 6.125], [8.101, 10.208, 7.885], [3.196, 2.619, 1.062], [0.901, 1.414, 9.911], [2.028, 10.561, 1.303], [9.546, 0.868, 5.314], [7.445, 5.242, 10.414], [9.259, 3.068, 0.054], [2.094, 6.088, 2.318], [5.227, 9.117, 7.921], [8.121, 7.597, 9.217], [4.991, 9.169, 2.372], [9.426, 5.379, 8.723], [3.181, 3.595, 3.832], [8.323, 3.629, 5.859], [0.94, 4.238, 0.141], [10.752, 3.056, 4.672], [5.482, 9.601, 5.273], [3.772, 8.678, 10.434], [5.392, 6.508, 8.757], [2.588, 7.416, 8.272], [5.759, 4.528, 4.867], [6.917, 1.496, 0.925], [4.641, 0.462, 10.707], [5.538, 3.676, 10.106], [1.923, 6.595, 4.833], [6.985, 1.298, 6.458], [5.838, 1.901, 4.059], [1.724, 9.687, 9.259], [7.762, 5.283, 3.214], [8.661, 8.743, 4.963], [10.134, 10.387, 2.878], [9.576, 5.728, 5.4], [5.861, 7.214, 0.38], [2.075, 8.651, 3.286], [5.29, 6.293, 3.13]], "Si": [[1.489, 7.152, 3.331], [2.362, 8.268, 9.682], [7.608, 1.046, 7.881], [6.214, 0.548, 10.543], [6.188, 4.926, 3.331], [0.507, 10.728, 9.181], [4.601, 8.972, 6.443], [8.63, 6.218, 9.91], [3.434, 3.255, 7.231]], "Zn": [[2.001, 0.388, 6.357], [1.97, 7.953, 6.392], [7.365, 3.214, 10.539]]}}, "structure_relaxed_by_dft": {"cubic_cell_side_angstrom": 10.735, "positions_angstrom": {"Ga": [[9.159, 4.218, 4.137], [9.332, 4.88, 6.986], [10.353, 3.643, 1.383], [1.793, 2.651, 4.538], [8.533, 9.432, 3.258], [5.378, 10.525, 3.741], [1.953, 5.768, 0.517], [9.711, 2.324, 6.363], [4.293, 2.566, 2.699], [1.711, 1.567, 0.845], [10.171, 1.416, 3.601], [7.149, 1.738, 2.727], [5.557, 5.512, 10.336], [3.851, 10.076, 1.189], [9.122, 6.44, 2.176], [9.921, 7.424, 5.067], [1.27, 10.182, 2.958], [3.759, 3.426, 10.247], [5.471, 8.283, 9.565], [8.389, 9.318, 9.526], [6.013, 7.707, 2.101], [3.974, 6.304, 7.694], [6.243, 2.805, 5.703]], "In": [[9.572, 9.917, 6.454], [3.764, 5.562, 4.699], [10.637, 3.275, 9.252]], "O": [[2.464, 2.303, 6.259], [0.009, 3.649, 7.244], [6.666, 1.299, 9.159], [10.14, 4.902, 2.662], [3.595, 5.285, 10.546], [2.85, 3.073, 8.709], [0.095, 8.262, 6.412], [5.756, 3.756, 2.262], [0.52, 2.167, 2.133], [1.43, 0.771, 4.305], [3.058, 9.553, 6.34], [7.896, 7.912, 2.363], [1.429, 7.398, 10.63], [3.265, 4.859, 6.748], [4.965, 2.914, 7.01], [9.592, 6.496, 0.426], [7.198, 10.648, 3.134], [6.757, 9.724, 10.385], [0.386, 0.302, 7.535], [9.956, 10.105, 9.895], [8.925, 1.958, 8.064], [4.063, 0.702, 2.753], [8.715, 2.573, 3.097], [10.549, 7.37, 3.286], [4.32, 7.295, 6.111], [8.081, 10.181, 7.879], [3.197, 2.629, 1.068], [0.902, 1.416, 9.893], [2.009, 10.526, 1.285], [9.516, 0.852, 5.293], [7.447, 5.234, 10.458], [9.252, 3.042, 0.052], [2.109, 6.079, 2.323], [5.228, 9.096, 7.91], [8.084, 7.58, 9.211], [4.977, 9.16, 2.374], [9.392, 5.357, 8.721], [3.169, 3.612, 3.822], [8.283, 3.612, 5.853], [0.944, 4.229, 0.138], [10.723, 3.051, 4.676], [5.481, 9.588, 5.261], [3.769, 8.667, 10.42], [5.413, 6.482, 8.732], [2.587, 7.393, 8.269], [5.75, 4.525, 4.853], [6.894, 1.491, 0.913], [4.606, 0.478, 10.678], [5.545, 3.652, 10.064], [1.901, 6.573, 4.836], [6.968, 1.277, 6.431], [5.812, 1.904, 4.057], [1.731, 9.679, 9.224], [7.76, 5.293, 3.211], [8.634, 8.729, 4.964], [10.116, 10.366, 2.858], [9.555, 5.712, 5.397], [5.847, 7.2, 0.383], [2.088, 8.636, 3.308], [5.273, 6.283, 3.12]], "Si": [[1.487, 7.14, 3.333], [2.359, 8.261, 9.667], [7.585, 1.036, 7.859], [6.182, 0.551, 10.517], [6.186, 4.928, 3.321], [0.512, 10.718, 9.158], [4.604, 8.952, 6.43], [8.617, 6.21, 9.91], [3.428, 3.25, 7.213]], "Zn": [[2.014, 0.381, 6.339], [1.965, 7.926, 6.389], [7.363, 3.204, 10.538]]}}, "run_times": ["melt and quench on the learned potential PET-MAD-S 1.6 (with VASP's single points, to correct its pressure), 6 runs (96 to 98 atoms): 1,970 to 3,401 s each on 16 vCPUs (AMD EPYC, Intel Xeon).", "r²SCAN+rVV10 relaxation in VASP, 6 runs (96 to 98 atoms): 657 to 4,514 s each on 16 vCPUs (AMD EPYC, Intel Xeon).", "r²SCAN response to a field in VASP, 4 runs (96 to 98 atoms): 941 to 2,400 s each on 16 vCPUs (AMD EPYC, Intel Xeon).", "r²SCAN+rVV10 force constants in VASP, 4 runs (96 to 98 atoms): 1,223 to 1,534 s each on 16 vCPUs (AMD EPYC, Intel Xeon).", "r²SCAN+rVV10 elastic constants in VASP, 6 runs (96 to 98 atoms): 1,931 to 4,830 s each on 16 vCPUs (AMD EPYC, Intel Xeon).", "HSE06 levels in VASP, 4 runs (96 to 98 atoms): 314 to 437 s each on 16 vCPUs (AMD EPYC).", "r²SCAN optical spectrum in VASP, 4 runs (96 to 98 atoms): 1,167 to 2,805 s each on 16 vCPUs (AMD EPYC, Intel Xeon)."]}